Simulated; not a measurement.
{"formula": "LiSr2SiO4F", "space_group": "P2_1/m", "property": "large polarons", "method": {"name": "r²SCAN, by Fröhlich's model and Feynman's solution of it, from the band masses, the Born charges and the vibrations at Γ", "program": "dft", "known_error": "In our tests on six simple semiconductors and halides, the electrons' coupling lay within 20% of the value that follows from measurements in five (listed by Devreese, arXiv:cond-mat/0004497) and was half of it in CuCl (whose measured phonon we took from memory), and holes, edges of d or f bands and compounds of Pb, Bi or Po weren't tested."}, "notes": ["Masses are in electron masses, at the polar phonons' energy from each band edge, and α is the Fröhlich coupling. The model leaves out short-range forces, which can trap a carrier whatever its α.", "Here k is in the reciprocal vectors of the cell that is given.", "The remaining notes are on the crystal's structure and ground state.", "The gap in r²SCAN is typically 20 to 30% too narrow, by our tests."], "caution": "Some of these results are doubtful; see the notes after them.", "values": {"electron_frohlich_coupling": 3.35, "electron_polaron_binding_meV": 173, "electron_polaron_mass_m_e": 1.0, "hole_frohlich_coupling": 8.53, "hole_polaron_binding_meV": null, "hole_polaron_mass_m_e": null, "mean_longitudinal_polar_phonon_meV": 49}, "structure": {"cell": {"a": 6.547, "b": 5.402, "c": 6.936, "beta": 112.52}, "sites": [["Li", "2e", 0.148, 0.25, 0.8813], ["Sr", "2e", 0.1601, 0.25, 0.3732], ["Sr", "2e", 0.6355, 0.25, 0.8996], ["Si", "2e", 0.6546, 0.25, 0.3347], ["O", "2e", 0.4032, 0.25, 0.1563], ["O", "2e", 0.6601, 0.25, 0.5693], ["O", "4f", 0.2233, 0.5069, 0.7115], ["F", "2a", 0, 0, 0]], "relaxed_in": "r²SCAN", "starting_structure": "a calculated one from the Materials Project"}, "ground_state": {"method": "r²SCAN", "program": "dft", "energy_above_hull_meV_per_atom": 5, "magnetic_order": "none"}, "notes_on_the_results": {"notes": ["ε∞ is 2.89 and ε₀ is 14.8, and 1/ε∞ − 1/ε₀, as a mean over directions, is 0.277. The longitudinal polar modes that screen most lie between 25 and 124 meV. One mean stands for them only roughly.", "Electrons, at Γ: the conductivity mass is 0.48, and α uses ⟨√m⟩² = 0.49. Summed over the polar modes, α is 3.35, and with a mean phonon of 49 meV the length √(ħ/2mω) is 12.6 Å. The polaron is bound by 173 meV, and its mass is 1.0.", "Holes, at the zone-boundary point k = (0.5, 0, 0): the conductivity mass is 2.2, and α uses ⟨√m⟩² = 3.3. Summed over the polar modes, α is 8.53, and with a mean phonon of 50 meV the length √(ħ/2mω) is 4.8 Å. The polaron is bound by 535 meV, and its mass is 680. With the band's anisotropy, the coupling is taken to add to the polaron's mass as α = 12.20 would in a round band. By direction and band, the masses run from about 1.4 to 52 or more, so one mass stands for them only roughly. The polaron's binding and mass count as no value, since so strongly coupled a carrier may well trap itself and hop, which a large polaron's model doesn't describe."]}, "run_times": {"this_property": ["r²SCAN DFPT Γ-point phonons, permittivity and Born charges with their ground state (18 atoms, 48 k-points, further k-points of its own for the field's response): 34 s on 16 vCPUs (AMD EPYC).", "r²SCAN single point with band energies, 2 runs (18 atoms, 48 k-points, bands at 105 k-points): 11 to 15 s each on 16 vCPUs (AMD EPYC).", "Together these used 16 vCPU-minutes."]}}